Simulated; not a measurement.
{"formula": "Al2Te2Se", "space_group": "Imm2", "property": "piezoelectric response", "method": {"name": "r²SCAN+rVV10, from the Berry phases and stresses of strained cells, the Born charges and the vibrations at Γ, at 0 K, with the response to a field in r²SCAN", "program": "dft", "known_error": "In our tests of r²SCAN on three crystals like wurtzite, d₃₃ was 2 to 20% from the measured one, and a soft crystal's coefficients, or those whose electrons' and atoms' parts largely cancel, can be much further off."}, "notes": ["The coefficients are the independent ones of one domain, in Voigt's notation, with x along a and y in the plane of a and b. e is for a held strain, and d for a free crystal. Both change sign in the inverted crystal.", "The values leave out spin–orbit coupling.", "The remaining notes are on the crystal's structure and ground state.", "The gap in r²SCAN+rVV10 is typically 20 to 30% too narrow, by our tests."], "caution": "Some of these results are doubtful; see the notes after them.", "structure": {"cell": {"a": 4.132, "b": 12.202, "c": 5.91}, "sites": [["Al", "4d", 0, 0.1529, 0], ["Te", "4d", 0, 0.3427, 0.2169], ["Se", "2a", 0, 0, 0.2362]], "relaxed_in": "r²SCAN+rVV10", "starting_structure": "a calculated one, made by putting other elements into a structure from the Materials Project or the Crystallography Open Database and relaxing it with the learned potential PET-OMat"}, "values": {"largest_longitudinal_e_C_per_m2": 0.23, "largest_longitudinal_d_pC_per_N": 4.5, "largest_shear_d_pC_per_N": 10.6, "size_of_hydrostatic_d_pC_per_N": 2.6, "largest_longitudinal_g_mV_m_per_N": 61.2, "largest_thickness_coupling_k2_percent": 1.0, "largest_shear_thickness_coupling_k2_percent": 3.3, "largest_clamped_film_e31f_C_per_m2": 0.17, "largest_harvesting_figure_GPa": 0.37, "e_C_per_m2": {"e15": 0.12, "e24": 0.24, "e31": 0.1, "e32": 0.08, "e33": 0.06}, "d_pC_per_N": {"d15": 5.5, "d24": 10.6, "d31": 1.1, "d32": 0.7, "d33": 0.8}, "elastic_constants_GPa": {"C11": 76.2, "C12": 5.6, "C13": 17.2, "C22": 82.5, "C23": 18.5, "C33": 37.6, "C44": 22.2, "C55": 22.7, "C66": 9.0}}, "ground_state": {"method": "r²SCAN+rVV10", "program": "dft", "energy_above_hull_meV_per_atom": 22, "magnetic_order": "none"}, "notes_on_the_results": {"notes": ["The longitudinal e is largest in size along (x, y, z) = (0.00, 0.79, 0.61), at +0.23 C/m². Of that, −0.42 comes from the electrons with the atoms held, and +0.65 from the atoms' shifts.", "A plate's most nearly longitudinal thickness vibration has a coupling k² of up to 1.0%, with the plate's normal along (x, y, z) = (0.00, 0.69, 0.72). Along it, the static permittivity with the cell held is 8.1, and the stiffness against stretching is 61 GPa. A shear thickness vibration's k² is up to 3.3%, with the normal along b. Its motion is along (x, y, z) = (0.00, 0.00, 1.00), with an e of 0.24 C/m² in size and a stiffness at zero field of 22.2 GPa. The static permittivity along that normal is 8.3.", "In a film that its substrate holds in the plane, the transverse coefficient e₃₁,f, which is the charge on its faces for a stretch in the plane, is up to 0.17 C/m² in size, with the film's normal along (x, y, z) = (0.00, 0.75, 0.66). With that normal, e₃₁,f is −0.17 C/m² for a stretch along (x, y, z) = (0.00, −0.66, 0.75), against +0.01 for one across that. Of the −0.17, +0.33 comes from the electrons with the atoms held, and −0.50 from the atoms' shifts, to which the vibration at 379 cm⁻¹ (80% Al and 19% Se, by kinetic energy) gives −0.30. The harvesting figure e₃₁,f²/ε is up to 0.37 GPa, with the normal along (x, y, z) = (0.00, 0.75, 0.67), where the film's relative permittivity is 8.3.", "In size, the largest longitudinal d is 4.5 pC/N, along (x, y, z) = (0.00, 0.80, 0.60). The largest voltage coefficient g of a plate with electrodes on its faces, which is d over the free crystal's permittivity, both along its normal, is 61.2 mV m/N, along (x, y, z) = (0.00, 0.79, 0.61). The largest shear coefficient of any cut is 10.6 pC/N in size, with the field along b, and the shear in a plane that contains the field. The hydrostatic coefficient, which is the polarisation that an equal pressure on all sides gives, is 2.6 pC/N in size. For a field along the polar axis, in whichever sense gives the larger result, the least of the three principal strain coefficients is 0.7 pC/N. That is no further from zero than its error of 0.8 pC/N, so its sign isn't settled."]}, "run_times": {"this_property": ["r²SCAN+rVV10 finite-difference Γ-point phonons with their ground state (5 atoms, 120 k-points): 47 s on 4 vCPUs (AMD EPYC 9R45).", "r²SCAN DFPT permittivity and Born charges with their ground state (5 atoms, 120 k-points, 360-point k-mesh for the density and further k-points of its own for the field's response): 64 s on 4 vCPUs (Intel Xeon 6975P-C).", "r²SCAN+rVV10 single point with Berry-phase polarisation, 7 runs (5 atoms, 6×6×6 k-mesh): 30 to 55 s each on 4 vCPUs (Intel Xeon), summing to 4.6 min.", "Together these used 26 vCPU-minutes."]}}